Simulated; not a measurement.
{"material": "amorphous SiO₂/largely crystalline HfO₂ with an oxide layer of 50% Dy and 50% Pr", "family": "dipole layers between amorphous silica and largely crystalline hafnia", "design": {"dopant": "Pr", "codopant": "Dy", "share": 50}, "added_cations_1e14_per_cm2": {"Dy": 3.63, "Pr": 3.63}, "method": "Learned potentials made this structure. NEP89 quenched the two films, and PET-MAD relaxed them, and then, with every mass set to 25 u, melted the middle of the stack at 5000 K, held it at 3200 K for 4.5 ps, cooled it to 1400 K in 9 ps and then to 100 K, and relaxed it. r²SCAN in our DFT code at 500 eV (PAW, Γ point, dipole correction) then relaxed it for up to 12 steps, towards 0.12 eV/Å. Atoms tagged 0 stayed where the potentials put them, and those tagged 2 moved as one body. The undoped stacks' and crystalline oxides' values were calculated beforehand in our DFT code, with the same PAW files. A threshold shift is the vacuum step of a blank, which is the same stack with a layer of HfO₂, less this stack's. The learned potential is poor for open 4f shells, so it melted Y in place of Dy, and only the DFT relaxation tells the two apart. There Dy is trivalent, with its 4f electrons held in the core, so their levels are left out of the gap. The learned potential is poor for open 4f shells, so it melted La in place of Pr, and only the DFT relaxation tells the two apart. There Pr is trivalent, with its 4f electrons held in the core, so their levels are left out of the gap.", "check_against_measurements": "This method missed its check: for six elements, differences between mean shifts were 0.32 V off, where 0.25 was allowed and predicting no change gives 0.44. That supports a large change's direction, and not its size. The other quantities are unchecked. Measured with Dy alone, in other stacks: about −0.25 V from a 1 nm cap, of which an unknown share reached the interface (Van Elshocht et al., Journal of Vacuum Science and Technology B 27, 209, 2009). No measured shift was compared for Pr.", "limits": "There is no silicon channel, gate metal or fixed charge, and the layer was put at the interface by hand. The potentials have no explicit long-range electrostatics. PET-MAD's energies favour large dipoles more than r²SCAN's do, so it probably exaggerates differences between layers. The slab's free faces can set its gap. The melt's height is fixed by an assumed volume for each oxide, which the added thickness mostly repeats.", "note": "This is one small glass. Its step scatters from glass to glass by 0.6 to 1.2 V, depending on the layer, so only the mean of many is a prediction. A state's shares are as our DFT code divides it among the atoms, and another division would give other shares.", "caution": "Some of these results are doubtful; see the notes after them.", "zero_of_the_shifts": "The blank only adds HfO₂ to HfO₂, which should shift nothing, yet its vacuum step lies 0.26 ± 0.05 V from that of the stack with no layer, for an unknown cause. So the zero of these shifts is unsure by about that much, and those from the blank were mostly more negative than the measured ones.", "threshold_shift_of_all_cells_V": {"mean": -0.549, "standard_error": 0.068, "cells": 128, "mean_from_the_stack_with_no_layer": -0.284}, "r2SCAN": {"vacuum_step_hafnia_less_silica_eV": -0.513, "slab_gap_eV": 4.064, "highest_filled_state_shares": {"Si": 0.0, "O": 0.96, "Hf": 0.04, "Pr": 0.0, "Dy": 0.0}, "lowest_empty_state_shares": {"Si": 0.05, "O": 0.64, "Hf": 0.12, "Pr": 0.12, "Dy": 0.08}, "threshold_shift_V": -1.508, "largest_force_left_eV_per_angstrom": 0.081, "dopants": {"Dy": {"effective_coordination_number": 6.08, "oxygen_bond_angstrom": 2.289, "share_of_its_oxygens_on_Si": 0.26, "share_of_its_oxygens_on_Hf": 0.74}, "Pr": {"effective_coordination_number": 4.73, "oxygen_bond_angstrom": 2.365, "share_of_its_oxygens_on_Si": 0.65, "share_of_its_oxygens_on_Hf": 0.35}}, "Si_O_Si_bridges": 42, "oxygens_on_one_Si": 12, "O_O_bonds": 0}, "structure_from_the_learned_potentials": {"cell_angstrom": [10.5, 10.5, 29.0], "elements": "Si O O Si O O Si O O O O O O O O O O O Si Si O Si O O O O Si Si O O Si O O Si Si O Si O Si Si O O O O Si Si O O O O O O O Si Si O O O Si Si Si O O Si O O O Si O O O Si O Hf Hf O Hf O O O Hf O O Hf O O O O O O Hf Hf Hf O O O O Hf O Hf Hf O O Hf Hf O O Hf O Hf Hf O Hf O Hf O Hf O O O O O Hf O O Hf O O O Hf O O O O O O O O O O O Hf O Hf O O O Pr Dy O Dy O O O O O O O O Pr Dy Pr Dy Pr", "tags": "11011001011100100110111101100100010001010000011110010010001101101000101011122212211221222112121122221112122112222112111122112212112121122122111211111111111111111111", "positions_angstrom": [[5.235, 9.606, 10.813], [3.273, 6.504, 9.771], [6.627, 9.704, 5.242], [9.739, 2.676, 11.753], [9.301, 6.07, 11.582], [6.718, 4.893, 7.436], [4.509, 2.993, 8.149], [5.88, 2.942, 9.025], [7.6, 8.615, 7.534], [10.151, 1.074, 11.691], [5.061, 8.187, 11.49], [6.522, 9.743, 9.819], [5.556, 5.339, 5.099], [1.045, 4.351, 5.759], [4.015, 9.916, 9.766], [8.348, 3.036, 8.099], [1.243, 9.675, 5.373], [7.517, 4.818, 9.961], [0.23, 3.272, 14.398], [0.204, 8.68, 6.149], [1.506, 6.673, 11.946], [5.42, 0.123, 13.611], [2.12, 0.667, 12.488], [9.81, 2.016, 14.691], [4.457, 6.346, 7.218], [8.326, 2.987, 12.382], [2.5, 5.725, 11.02], [7.862, 9.688, 6.319], [9.864, 2.401, 6.062], [1.504, 4.716, 10.234], [4.021, 10.445, 8.258], [7.293, 3.114, 5.651], [2.915, 6.08, 5.126], [0.952, 3.332, 9.685], [3.371, 5.82, 8.281], [4.822, 3.277, 6.569], [7.117, 3.914, 8.68], [9.036, 9.65, 9.511], [1.555, 5.878, 6.015], [7.755, 6.137, 10.882], [3.652, 4.265, 8.698], [3.831, 10.454, 5.138], [1.917, 5.953, 7.596], [3.85, 1.557, 8.348], [6.113, 4.17, 6.097], [1.233, 0.763, 11.177], [7.65, 7.405, 9.908], [10.003, 4.69, 14.808], [5.367, 0.271, 11.962], [1.891, 1.73, 5.991], [5.171, 9.845, 7.277], [1.797, 2.145, 10.45], [8.015, 0.734, 6.807], [0.844, 2.901, 6.496], [10.498, 7.278, 11.628], [9.223, 9.119, 5.641], [2.683, 10.059, 7.423], [0.941, 3.118, 8.109], [0.052, 9.112, 9.326], [7.671, 8.841, 9.162], [2.395, 0.167, 5.936], [0.435, 3.336, 12.719], [10.054, 8.416, 12.649], [8.362, 2.306, 6.628], [1.085, 10.13, 10.047], [4.749, 7.971, 5.219], [0.517, 7.113, 5.758], [4.431, 6.442, 5.604], [0.145, 7.685, 10.056], [0.293, 8.938, 7.756], [9.94, 3.217, 10.253], [5.069, 9.499, 5.678], [2.529, 5.22, 17.879], [6.496, 2.009, 19.745], [9.116, 7.28, 18.44], [3.722, 9.047, 22.082], [4.84, 7.298, 22.371], [6.205, 0.296, 23.843], [5.066, 3.706, 20.118], [3.721, 5.552, 22.082], [4.838, 0.297, 22.368], [2.262, 7.323, 15.948], [10.098, 7.215, 16.528], [7.503, 9.041, 23.472], [3.722, 2.05, 22.08], [7.682, 7.193, 19.937], [8.973, 5.544, 22.083], [6.249, 2.042, 21.885], [8.648, 0.291, 23.893], [5.112, 5.596, 18.31], [3.837, 3.701, 18.432], [2.255, 9.046, 23.475], [1.314, 5.529, 19.742], [3.398, 3.799, 23.895], [3.471, 5.015, 12.104], [7.77, 5.494, 17.913], [8.647, 3.79, 23.892], [4.837, 3.8, 22.368], [8.652, 7.293, 23.899], [7.5, 2.041, 23.469], [3.836, 0.28, 18.646], [6.952, 0.284, 14.223], [7.607, 3.811, 20.007], [2.252, 2.048, 23.47], [0.904, 8.734, 16.522], [0.956, 3.798, 23.844], [8.974, 9.041, 22.082], [1.308, 9.032, 19.838], [4.83, 3.771, 16.549], [10.092, 7.293, 22.374], [10.088, 3.793, 22.369], [1.003, 9.036, 21.891], [7.503, 5.542, 23.472], [10.4, 0.307, 20.194], [6.483, 8.974, 19.694], [3.404, 7.3, 23.901], [1.244, 2.044, 19.771], [2.354, 7.3, 19.539], [2.439, 9.397, 17.821], [7.564, 0.306, 19.843], [6.251, 9.039, 21.887], [6.21, 7.293, 23.845], [6.149, 5.289, 16.54], [10.331, 3.789, 20.276], [6.206, 3.796, 23.843], [2.252, 5.548, 23.474], [7.038, 4.182, 15.118], [0.999, 2.041, 21.887], [5.218, 1.77, 18.144], [9.082, 3.758, 18.651], [6.25, 5.543, 21.886], [5.086, 0.312, 20.265], [1.0, 5.542, 21.889], [10.391, 5.342, 18.238], [2.419, 0.24, 20.086], [3.398, 0.299, 23.893], [8.972, 2.04, 22.079], [10.357, 7.234, 20.178], [0.961, 7.292, 23.85], [0.957, 0.298, 23.844], [7.896, 8.87, 18.103], [6.43, 5.626, 19.844], [7.794, 2.248, 17.927], [10.088, 0.292, 22.369], [4.756, 9.25, 14.094], [10.471, 8.964, 18.327], [6.869, 6.07, 12.248], [3.062, 2.722, 13.042], [1.063, 5.505, 16.232], [10.276, 10.059, 15.72], [8.24, 4.802, 13.476], [5.078, 9.171, 18.213], [2.697, 1.997, 18.233], [1.755, 3.48, 14.931], [5.191, 7.316, 20.265], [4.687, 1.493, 14.208], [10.388, 2.219, 18.267], [5.241, 6.767, 15.749], [2.371, 3.81, 19.994], [9.272, 10.4, 13.765], [9.129, 0.313, 18.33], [6.322, 2.027, 15.92], [3.782, 7.384, 17.702], [4.679, 7.131, 13.366]]}, "structure_after_r2SCAN": {"cell_angstrom": [10.5, 10.5, 29.0], "elements": "Si O O Si O O Si O O O O O O O O O O O Si Si O Si O O O O Si Si O O Si O O Si Si O Si O Si Si O O O O Si Si O O O O O O O Si Si O O O Si Si Si O O Si O O O Si O O O Si O Hf Hf O Hf O O O Hf O O Hf O O O O O O Hf Hf Hf O O O O Hf O Hf Hf O O Hf Hf O O Hf O Hf Hf O Hf O Hf O Hf O O O O O Hf O O Hf O O O Hf O O O O O O O O O O O Hf O Hf O O O Pr Dy O Dy O O O O O O O O Pr Dy Pr Dy Pr", "tags": "11011001011100100110111101100100010001010000011110010010001101101000101011122212211221222112121122221112122112222112111122112212112121122122111211111111111111111111", "positions_angstrom": [[5.221, 9.479, 10.77], [3.248, 6.427, 9.799], [6.627, 9.704, 5.242], [9.546, 2.411, 11.618], [9.361, 5.979, 11.449], [6.718, 4.893, 7.436], [4.509, 2.993, 8.149], [5.876, 2.947, 9.024], [7.6, 8.615, 7.534], [10.126, 0.869, 11.669], [5.116, 8.04, 11.397], [6.53, 9.714, 9.815], [5.556, 5.339, 5.099], [1.045, 4.351, 5.759], [4.008, 9.848, 9.736], [8.348, 3.036, 8.099], [1.243, 9.675, 5.373], [7.526, 4.793, 9.954], [0.171, 2.949, 14.303], [0.204, 8.68, 6.149], [1.531, 6.528, 11.931], [5.424, -0.124, 13.563], [2.1, 0.513, 12.49], [9.664, 1.748, 14.592], [4.457, 6.346, 7.218], [8.093, 2.714, 12.138], [2.512, 5.569, 11.014], [7.862, 9.688, 6.319], [9.864, 2.401, 6.062], [1.464, 4.591, 10.261], [4.021, 10.445, 8.258], [7.293, 3.114, 5.651], [2.915, 6.08, 5.126], [0.923, 3.209, 9.696], [3.371, 5.82, 8.281], [4.822, 3.277, 6.569], [7.117, 3.914, 8.68], [9.063, 9.572, 9.545], [1.555, 5.878, 6.015], [7.773, 6.113, 10.86], [3.652, 4.265, 8.698], [3.831, 10.454, 5.138], [1.917, 5.953, 7.596], [3.85, 1.557, 8.348], [6.113, 4.17, 6.097], [1.228, 0.639, 11.178], [7.661, 7.37, 9.883], [10.078, 4.358, 14.872], [5.27, 0.132, 11.934], [1.891, 1.73, 5.991], [5.171, 9.845, 7.277], [1.779, 2.032, 10.47], [8.015, 0.734, 6.807], [0.844, 2.901, 6.496], [10.567, 7.138, 11.517], [9.223, 9.119, 5.641], [2.683, 10.059, 7.423], [0.941, 3.118, 8.109], [0.073, 9.032, 9.324], [7.679, 8.815, 9.161], [2.395, 0.167, 5.936], [0.059, 3.253, 12.642], [10.123, 8.28, 12.52], [8.362, 2.306, 6.628], [1.128, 10.018, 10.042], [4.749, 7.971, 5.219], [0.517, 7.113, 5.758], [4.431, 6.442, 5.604], [0.223, 7.569, 9.961], [0.293, 8.938, 7.756], [9.897, 2.979, 10.159], [5.069, 9.499, 5.678], [2.94, 4.885, 17.451], [6.976, 1.642, 19.301], [9.587, 6.932, 18.016], [4.214, 8.673, 21.639], [5.331, 6.925, 21.928], [6.696, -0.078, 23.4], [5.548, 3.334, 19.684], [4.212, 5.178, 21.639], [5.329, -0.076, 21.925], [2.715, 6.979, 15.411], [10.569, 6.917, 16.064], [7.995, 8.667, 23.028], [4.214, 1.676, 21.637], [8.17, 6.841, 19.509], [9.464, 5.171, 21.64], [6.74, 1.668, 21.442], [9.139, -0.082, 23.45], [5.515, 5.268, 17.946], [4.274, 3.354, 18.032], [2.746, 8.672, 23.032], [1.77, 5.179, 19.31], [3.89, 3.425, 23.452], [3.487, 4.845, 12.086], [8.187, 5.155, 17.494], [9.139, 3.416, 23.449], [5.328, 3.426, 21.925], [9.144, 6.919, 23.456], [7.991, 1.667, 23.026], [4.308, -0.075, 18.199], [7.01, -0.09, 14.045], [8.092, 3.449, 19.569], [2.743, 1.674, 23.027], [1.351, 8.438, 16.049], [1.447, 3.424, 23.401], [9.465, 8.667, 21.639], [1.775, 8.682, 19.4], [5.188, 3.513, 16.154], [10.583, 6.919, 21.931], [10.579, 3.419, 21.926], [1.494, 8.662, 21.448], [7.994, 5.168, 23.028], [10.881, -0.062, 19.724], [6.958, 8.617, 19.247], [3.895, 6.926, 23.458], [1.702, 1.681, 19.322], [2.822, 6.95, 19.125], [2.89, 9.036, 17.359], [8.043, -0.063, 19.367], [6.742, 8.665, 21.444], [6.702, 6.919, 23.402], [6.526, 5.024, 16.194], [10.802, 3.429, 19.818], [6.697, 3.422, 23.4], [2.743, 5.174, 23.031], [7.308, 3.92, 14.76], [1.49, 1.668, 21.444], [5.67, 1.438, 17.7], [9.542, 3.41, 18.199], [6.741, 5.169, 21.443], [5.564, -0.042, 19.811], [1.492, 5.168, 21.446], [10.82, 5.036, 17.816], [2.904, -0.13, 19.641], [3.889, -0.075, 23.45], [9.463, 1.666, 21.636], [10.831, 6.879, 19.749], [1.452, 6.918, 23.407], [1.448, -0.076, 23.401], [8.351, 8.494, 17.639], [6.909, 5.275, 19.418], [8.25, 1.891, 17.504], [10.579, -0.082, 21.926], [4.658, 9.076, 14.062], [10.951, 8.58, 17.881], [6.979, 5.989, 12.263], [3.276, 2.435, 12.956], [1.451, 5.185, 15.838], [10.581, 9.807, 15.509], [8.515, 4.572, 13.211], [5.525, 8.797, 17.798], [3.146, 1.644, 17.808], [1.768, 3.05, 14.623], [5.68, 6.96, 19.836], [4.838, 1.291, 14.179], [10.853, 1.877, 17.814], [5.646, 6.539, 15.439], [2.831, 3.46, 19.57], [9.319, 10.093, 13.672], [9.615, -0.052, 17.837], [6.787, 1.817, 15.568], [4.193, 7.061, 17.294], [4.688, 6.937, 13.32]]}, "notes_on_the_results": {"known_limit": "Where our DFT code holds a lanthanide's 4f shell in the core, it uses pslibrary's PAW files with an added f projector. That projector was set by agreement with VASP, so a repeat in VASP isn't wholly independent. "}, "run_times": ["melt and quench of 2 cells with the learned potential PET-MAD, 64 runs (164 atoms): 3,172 to 6,674 s each on 4 vCPUs (AMD EPYC, Intel Xeon).", "r²SCAN relaxation in our DFT code, 128 runs (164 atoms): 151 to 1,107 s each on 16 vCPUs (AMD EPYC, Intel Xeon).", "HSE06 single point in our DFT code, 4 runs (164 atoms): 592 to 872 s each on 16 vCPUs (AMD EPYC, Intel Xeon)."]}